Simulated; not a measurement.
{"formula": "RbLiCuF6", "space_group": "Imma", "property": "band gap", "method": {"name": "HSE06, without phonons or spin–orbit coupling", "program": "dft", "known_error": "In our tests on 44 magnetic insulators of 3d metals, HSE06 missed the measured gap, mostly an edge of absorption, by 0.7 eV on average, and was usually too wide."}, "notes": ["Whether the gap is direct is judged in the zone of the magnetic cell, which is twice as large as the crystal's primitive cell and folds its bands.", "HSE06 can hold up moments and open a false gap in a compound of more than divalent copper that is really a metal.", "The remaining notes are on the crystal's structure and ground state.", "r²SCAN can choose the wrong magnetic order, or give one to a crystal that really has none."], "caution": "The crystal's structure or ground state is in some doubt; see the notes after the results.", "structure": {"cell": {"a": 6.676, "b": 7.315, "c": 10.128}, "sites": [["Rb", "4e", 0, 0.25, 0.5999], ["Li", "4c", 0.25, 0.25, 0.25], ["Cu", "4a", 0, 0, 0], ["F", "4e", 0, 0.25, 0.3293], ["F", "4e", 0, 0.25, 0.9416], ["F", "16j", 0.193, 0.0437, 0.1179]], "relaxed_in": "r²SCAN", "starting_structure": "a calculated one from the Alexandria database"}, "values": {"band_gap_eV": 0.51, "gap_type": "direct", "least_direct_gap_eV": 0.51, "sizes_of_the_largest_moments_within_atomic_spheres_μB": {"Cu": 0.8}}, "ground_state": {"method": "r²SCAN", "program": "dft", "energy_above_hull_meV_per_atom": 58, "band_gap_eV": 0.28, "magnetic_order": "antiferromagnetic"}, "notes_on_the_results": {"notes": ["The remaining notes are on the crystal's structure and ground state.", "Started from a learned potential's guess instead, DFT relaxes the crystal into another form, with space group C2/m and 13.54 Å³ per atom, which is 4 meV per atom lower."]}, "run_times": {"this_property": ["HSE06 single point with band energies, 3 runs (36 atoms, 15 k-points, spin-polarised): from 60 s (bands at 5 k-points) to 96 s (bands at 7 k-points) on 16 vCPUs (Intel Xeon), summing to 3.7 min.", "PBEsol+U single point, 6 runs (36 atoms, 9 k-points, spin-polarised): 15 to 25 s each on 4 vCPUs (Intel Xeon), summing to 2.1 min.", "PBEsol+U search for the lowest filling of the orbitals (36 atoms, 9 k-points, spin-polarised, light settings): 28 s on 4 vCPUs (Intel Xeon).", "Together these used 69 vCPU-minutes."]}}